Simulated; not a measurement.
{"formula": "Ca2MgZn2", "space_group": "C2/c", "property": "Bader charges", "method": {"name": "r²SCAN, with Bader's analysis of the density", "program": "our DFT code", "known_error": "In our tests on over 100 crystals, our DFT code's and VASP's mean charges of an element differed by 0.01 e in the median, and by about 0.3 e at most, in perchlorates, where our DFT code's match a calculation with all the electrons."}, "notes": ["A Bader charge is not an oxidation state: in a salt it's usually smaller, and in an alloy it also counts how the atoms share the space.", "Our own script averages the atoms' charges, and gives any maximum of the density on a bond between two like atoms of a non-metal or metalloid to those atoms.", "Electrons between the atoms, as in an electride, count as an atom's unless the density has a maximum there."], "structure": {"cell": {"a": 10.352, "b": 5.962, "c": 8.381, "beta": 103.51}, "sites": [["Ca", "8f", 0.1476, 0.1457, 0.1468], ["Mg", "4e", 0, 0.6348, 0.25], ["Zn", "8f", 0.1434, 0.3504, 0.4998]], "relaxed_in": "r²SCAN", "starting_structure": "a calculated one from the Alexandria database"}, "values": {"mean_charges_e": {"Ca": 1.31, "Mg": 0.81, "Zn": -1.71}, "mean_basin_volumes_Å3": {"Ca": 16.6, "Mg": 17.0, "Zn": 37.7}}, "ground_state": {"method": "r²SCAN", "program": "our DFT code", "energy_above_hull_meV_per_atom": 9, "magnetic_order": "none"}, "run_times": {"this_property": ["Our DFT code, r²SCAN single point with Bader charges (10 atoms, 405 k-points): 23 s on 16 vCPUs (Intel Xeon)."]}}